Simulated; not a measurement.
{"formula": "Ba3CaIr2O9", "space_group": "C2/c", "property": "surface energy and work function", "of": {"face": "(0 1 0)", "terminations": ["half a plane of Ba2Ca2, with O at 0.12 Å beneath it as cut", "half a plane of Ba2Ca2, with O at 0.12 Å beneath it as cut"]}, "method": {"name": "r²SCAN on a slab", "program": "dft", "known_error": "In our r²SCAN tests on four faces of Fe and Ni, work functions were 0.25 to 1.0 eV too low, and Fe's mean surface energy matched measurement; other magnets' are untested."}, "notes": ["The slab was started in the crystal's magnetic order, and no other was tried at the face.", "The surface stress is rough: in our test on one face of a metal, it went from 0.8 to 1.9 N/m with the mesh and the thickness.", "The moments are sizes, for each element's outermost atoms, however deep those lie. Each is within a sphere whose radius is about 0.4 of its atom's shortest bond, so a change in that bond at the face changes the value by that alone.", "The cut leaves half of one plane on each side, and a face that ends in a whole plane can have very different values.", "The cut breaks 23.3 Ba–O (2.91 to 3.06 Å) and 7.0 Ca–O (2.24 Å) bonds per nm², for the two new faces together.", "The slab's two sides end in the same planes, but their atoms may lie differently, so its energy and stress are their means, and any pair of numbers has one for each.", "The slab is bare and stoichiometric. A learned potential (PET-OMat) chose its cut and starting positions, from which r²SCAN relaxed it, with its middle held. A reconstruction may have been missed, and no other thickness was tried.", "The values leave out spin–orbit coupling.", "The remaining notes are on the crystal's structure and ground state.", "The crystal's structure is within 0.1 Å of space group P6_3/mmc.", "Without a U, r²SCAN can turn an insulating oxide or halide with moments into a metal.", "The magnetic orders were compared without spin–orbit coupling, which is strong on Ir, and can change which is lowest.", "r²SCAN can give a metal moments that are too large, or that the real one lacks, and can choose the wrong order."], "caution": "Some of these results are doubtful; see the notes after them.", "structure": {"cell": {"a": 5.895, "b": 10.217, "c": 14.572, "beta": 90.3}, "sites": [["Ba", "4e", 0, -0.0001, 0.25], ["Ba", "8f", 0.001, 0.3333, 0.5863], ["Ca", "4a", 0, 0, 0], ["Ir", "8f", 0.0022, 0.3332, 0.1638], ["O", "4e", 0, 0.4886, 0.25], ["O", "8f", 0.0041, 0.1795, 0.0882], ["O", "8f", 0.2268, 0.4103, 0.4131], ["O", "8f", 0.2334, 0.2554, 0.2515], ["O", "8f", 0.2354, 0.4104, 0.09]], "relaxed_in": "r²SCAN", "starting_structure": "a calculated one from the Materials Project", "slab": {"atoms": 120, "thickness_A": 10.2, "surface_cell": {"a": 11.79, "b": 14.57, "gamma": 90.3}}}, "values": {"mean_surface_energy_J_per_m2": 1.0, "work_function_eV": [2.4, 2.38], "mean_tensile_surface_stress_averaged_over_directions_N_per_m": 0.8, "outer_atoms_move_out_from_slab_middle_A": [{"Ca": -0.16, "Ba": -0.3}, {"Ba": -0.29, "Ca": -0.16}], "moment_within_spheres_of_topmost_atoms_μB": [{"Ir": {"least": 0.11, "greatest": 0.56}}, {"Ir": {"least": 0.08, "greatest": 0.59}}], "their_moment_within_spheres_in_the_crystal_μB": [{"Ir": 0.34}, {"Ir": 0.34}]}, "ground_state": {"method": "r²SCAN", "program": "dft", "energy_above_hull_meV_per_atom": 8, "magnetic_order": "antiferromagnetic"}, "notes_on_the_results": {"notes": ["Those differ slightly, which adds to the error of any difference between the runs, and can by itself fail a check.", "The slab has a gap of 0.16 eV, at whose middle the Fermi level is taken.", "The remaining notes are on the crystal's structure and ground state.", "Another structure of this formula, one from the Materials Project in space group P-3m1, lies 5 meV per atom below the crystal.", "In its magnetic order, a distortion strains the crystal by up to 0.5% and shifts atoms by up to 0.06 Å, which is averaged out in the structure that is given.", "Spin–orbit coupling takes the ground state's density of states at the Fermi level from 0.22 to 0.52 per eV per atom. So large a change may come from a sharp peak, and is then unreliable.", "By the formula's charges, its Ir has four 5d electrons, and in an octahedron spin–orbit coupling usually leaves such an ion with no moment (J = 0). So the real crystal may well have no moments on Ir, and no order of them. In our tests K₂OsBr₆ and Ba₂YIrO₆ kept their moments even with the coupling, though both are really non-magnetic (Warzanowski et al., doi:10.1103/PhysRevB.108.125120, 2023; and Hammerath et al., arXiv:1707.06027, 2017)."]}, "run_times": {"this_property": ["The learned potential PET-OMat, first guess at the structure, which DFT may not use (60 atoms): 11 s on 4 vCPUs (AMD EPYC).", "The learned potential PET-OMat, screening and relaxations of candidate slabs, 7 runs: from 9 s (at most 96 atoms) to 6.4 min (at most 164 atoms, 4 faces) on 16 vCPUs, summing to 21 min.", "r²SCAN relaxation in a fixed cell, 3 runs (spin-polarised, cell with vacuum): from 6.4 min (60 atoms, 28 k-points, 9 steps) to 14 min (60 atoms, 28 k-points, 12 steps) on 16 vCPUs (AMD EPYC), summing to 31 min.", "r²SCAN relaxation in a fixed cell (120 atoms, 12 k-points, spin-polarised, cell with vacuum, 6 steps): 8.7 min on 32 vCPUs (AMD EPYC).", "r²SCAN single point, 8 runs (spin-polarised): from 5.5 min (60 atoms, 264 k-points) to 15 min (120 atoms, 20 k-points, cell with vacuum) on 16 vCPUs (AMD EPYC), summing to 60 min.", "r²SCAN single point with band energies, 2 runs (120 atoms, bands at 14 k-points, spin-polarised, cell with vacuum): 13 min (24 k-points) and 21 min (20 k-points) on 16 vCPUs (AMD EPYC).", "r²SCAN relaxation in a fixed cell, with its SCF unconverged (60 atoms, 28 k-points, spin-polarised, cell with vacuum): 22 min on 16 vCPUs (AMD EPYC).", "r²SCAN relaxation in a fixed cell (60 atoms, 28 k-points, spin-polarised, cell with vacuum, 14 steps): 3.9 h on 32 vCPUs (Intel Xeon).", "Together these used 174 vCPU-hours.", "These runs were for 5 cuts of its faces together."]}}